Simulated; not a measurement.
{"formula": "Ga2Te5", "space_group": "I4/m", "property": "doping limits", "method": {"name": "r²SCAN+rVV10 supercells of the charged native defects, at one k-point, corrected for their size, and set against HSE06's band edges", "program": "VASP 6.6.1, with our DFT code for the band edges and the permittivity, and pydefect 0.10.1 for the correction", "known_error": "Where two crystals' limits differed by 0.75 eV or more, the one with the lower value had reached the higher measured carrier density in 26 of 26 p-type pairs, mostly against three oxides, and 36 of 47 n-type ones, and in wide gaps the limits can be too hopeful by 0.7 eV or more."}, "notes": ["The limits are from vacancies of Ga and Te; the vacancy of a whole Te₅ group; interstitial Ga and Te; the antisites Ga on Te and Te on Ga. Net charges are in brackets, with any spin. The elements' usual charges are no guide here, so each is taken with its electrons paired at growing charges of both signs, up to one that is too great for it, and beyond 4 only as far as its ions' full charges lead. Unpaired electrons are tried where one of those states has a level for them. A listed state needn't be the defect's stable one anywhere in the gap, and at a high charge may include carriers that the host traps beside it. A defect that rebuilds its bonds in a way that wasn't calculated may cost less, which would make a limit too hopeful. No group was calculated as an interstitial. The supercell has 56 atoms, and its images lie 13.2 Å apart. There, at one mean-value k-point, away from Γ, VASP relaxed 106 defect structures with PBEsol, and then, with r²SCAN+rVV10, each defect's best at each charge that it held. A relaxation stops, often at its first step in the second functional, once it is predicted to gain under 4 meV more in the first or 8 meV in the second, and that gain is counted. One that runs out of steps may have up to 50 meV left. The size correction (after Kumagai and Oba) uses a static permittivity of 13 to 27 by axis.", "A limit is the Fermi level at which the first of these native defects costs nothing, and says nothing of whether a dopant dissolves or is shallow.", "The remaining notes are on the crystal's structure and ground state.", "Without spin–orbit coupling, a narrow gap in r²SCAN+rVV10 of a compound of Sb, Te, Hg or Tl can be too wide as well as too narrow."], "caution": "The crystal's structure or ground state is in some doubt; see the notes after the results.", "values": {"host_band_gap_eV": 1.51, "p_type_limit_above_valence_band_eV": 0.18, "n_type_limit_below_conduction_band_eV": 0.37, "growth_for_these_limits": "the best for each doping"}, "structure": {"cell": {"a": 8.004, "c": 6.862}, "sites": [["Ga", "4d", 0, 0.5, 0.25], ["Te", "2a", 0, 0, 0], ["Te", "8h", 0.1855, 0.3303, 0]], "relaxed_in": "r²SCAN+rVV10", "starting_structure": "a calculated one from the Materials Project"}, "ground_state": {"method": "r²SCAN+rVV10", "program": "our DFT code", "energy_above_hull_meV_per_atom": 0, "magnetic_order": "none"}, "notes_on_the_results": {"notes": ["Aligned by the mean electrostatic potential, HSE06's valence-band top lies 0.17 eV below r²SCAN+rVV10's, and its conduction-band bottom 0.18 eV above r²SCAN+rVV10's, whose gap is 1.17 eV with the supercell's settings. These values leave out spin–orbit coupling, which narrows the ground state's gap by 0.05 eV. The chemical potentials are bounded by the crystal's competing phases, calculated in our DFT code with r²SCAN+rVV10 at 0 K. Any lower form of its own formula is ignored.", "p-type limit: 0.18 eV, counted from the valence-band top into the gap. With the Fermi level there, interstitial Ga (3+) costs nothing. By HSE06's edges that is too near the edge to tell whether p-type doping is hindered. This is in the growth that favours p-type doping most, with chemical potentials, counted from the elements at 0 K, of −1.01 eV for Ga and 0.00 eV for Te, in equilibrium with elemental Te.", "In that growth, with the Fermi level at the valence-band top, the formation energies, in the order in which the donors would pin it, are −0.54 eV for interstitial Ga (3+), −0.61 eV for interstitial Te (4+), −0.40 eV for interstitial Te (3+, spin 1/2), −0.10 eV for interstitial Ga (2+, spin 1/2), 0.33 eV for interstitial Te (2+), 0.54 eV for Te on Ga (+), 1.11 eV for the Te vacancy (2+), 0.59 eV for interstitial Ga (+), 2.00 eV for Ga on Te (3+), 6.29 eV for the Te₅ vacancy (6+), 1.14 eV for Ga on Te (+), 2.42 eV for Ga on Te (2+, spin 1/2), 6.31 eV for the Te₅ vacancy (5+, spin 1/2), 5.98 eV for the Te₅ vacancy (4+), 6.21 eV for the Te₅ vacancy (3+, spin 1/2), 2.21 eV for the Te vacancy (+, spin 1/2), 2.54 eV for the Ga vacancy (+), 6.55 eV for the Te₅ vacancy (2+) and 7.73 eV for the Te₅ vacancy (+, spin 1/2). Where a defect costs more at a greater charge, by these energies it never takes that charge with the Fermi level in the gap. Interstitial Ga (3+) has 5 Te at 2.85 to 2.93 Å.", "n-type limit: 0.37 eV, counted from the conduction-band bottom into the gap. With the Fermi level there, the Ga vacancy (3−) costs nothing. This is in the growth that favours n-type doping most, with chemical potentials, counted from the elements at 0 K, of −0.88 eV for Ga and −0.05 eV for Te, in equilibrium with solid Ga₂Te₃ from the Materials Project.", "In that growth, with the Fermi level at the conduction-band bottom, the formation energies, in the order in which the acceptors would pin it, are −1.12 eV for the Ga vacancy (3−), −0.49 eV for the Te vacancy (2−), −0.05 eV for the Ga vacancy (2−, spin 1/2), 1.33 eV for interstitial Te (4−), 0.35 eV for the Te vacancy (−, spin 1/2), 1.59 eV for the Te vacancy (4−), 0.83 eV for Te on Ga (2−, spin 1/2), 0.43 eV for Ga on Te (−), 1.26 eV for interstitial Te (2−), 0.86 eV for Te on Ga (−), 1.15 eV for the Ga vacancy (−, spin 1), 1.59 eV for interstitial Te (−, spin 1/2), 6.95 eV for the Te₅ vacancy (4−), 6.93 eV for the Te₅ vacancy (3−, spin 1/2) and 6.72 eV for the Te₅ vacancy (2−). Where a defect costs more at a greater charge, by these energies it never takes that charge with the Fermi level in the gap. Around the Ga vacancy (3−), its 4 nearest Te (at first 2.64 Å away) move about 0.1 Å outwards.", "The Ga vacancy (3+), the Ga vacancy (2+), the Te vacancy (4+), the Te vacancy (3+), the Te₅ vacancy (8+), the Te₅ vacancy (7+), Ga on Te (5+), Ga on Te (4+), Te on Ga (3+) and Te on Ga (2+) are left out, since each doesn't hold that charge here, and takes electrons from the valence band or from distant atoms. The Te vacancy (3−), interstitial Ga (−), interstitial Te (3−), Ga on Te (3−), Ga on Te (2−) and Te on Ga (3−) are left out, since each doesn't hold that charge here, and gives electrons to the conduction band or to distant atoms. Whether a defect holds a charge was tested only in PBEsol or r²SCAN, so a state that is left out might be held with the Fermi level between r²SCAN's band edge and HSE06's. A hole or an electron in a wide orbital that is made of a band's own states is taken to move with that band's edge from r²SCAN to HSE06. The formation energies above include that change, which is 0.67 eV for the Ga vacancy (+), 0.18 eV for the Te vacancy (+, spin 1/2), 0.18 eV for the Te₅ vacancy (+, spin 1/2), 0.33 eV for the Ga vacancy (−, spin 1), 0.17 eV for the Ga vacancy (2−, spin 1/2), 0.36 eV for the Te vacancy (4−), 0.36 eV for the Te₅ vacancy (4−), 0.18 eV for the Te₅ vacancy (3−, spin 1/2) and 0.18 eV for Te on Ga (2−, spin 1/2).", "The remaining notes are on the crystal's structure and ground state.", "Only estimates put some other structures of this formula higher, so one may still be lower. They rest on stored DFT results in our DFT code's r²SCAN, shifted by a fit to the scale of our DFT code's r²SCAN+rVV10. Only the shift depends on structures that a learned potential relaxed."]}, "run_times": {"this_property": ["Our DFT code, r²SCAN single point, 2 runs (7 atoms): 4 s (45 k-points) and 6 s (192 k-points) on 4 vCPUs (AMD EPYC).", "Our DFT code, r²SCAN single point with band energies, 3 runs (7 atoms): from 6 s (45 k-points, bands at 30 k-points) to 7 s (108 k-points, bands at 4 k-points) on 4 vCPUs (AMD EPYC), summing to 20 s.", "Our DFT code, HSE06 single point with band energies (7 atoms, 4×4×4 k-mesh, bands at 3 k-points): 37 s on 16 vCPUs (AMD EPYC).", "Our DFT code, r²SCAN DFPT Γ-point phonons, permittivity and Born charges with their ground state (7 atoms, 96 k-points, 7×7×7 k-mesh for the density and further k-points of its own for the field's response): 48 s on 16 vCPUs (AMD EPYC).", "pydefect, finite-size charge corrections, 144 runs: 2 to 3 s each on 4 vCPUs, summing to 5.1 min.", "Its runs, timed or not, include those on the perfect crystal, and any on an element, but not those behind its hull of competing phases."]}}